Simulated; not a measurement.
{"formula": "ZrO2", "space_group": "P4_2/nmc", "property": "point defect", "of": {"defect": "interstitial Fe"}, "method": {"name": "r²SCAN supercell at one k-point, searched from several starting structures in PBEsol, relaxed in VASP, given its energies by single points in our DFT code, corrected for its size, and set against HSE06's band edges, with VASP's changes of energy in a larger supercell of 144 atoms", "program": "VASP 6.6.1 for the supercells' structures, with our DFT code for their energies, our DFT code for the band edges and the permittivity, and pydefect 0.10.1 for the correction", "known_error": "Twenty-nine levels of Ti to Cu, nearly all in tetrahedral semiconductors, were 0.2 eV from measured ones on average, but both in gaps of over 3.5 eV were 0.8 too high; formation energies were 0.5 eV off for Schottky and Frenkel pairs, nearly all in halides, and a like calculation of neutral oxygen vacancies was 0.8 eV off; those tests had no larger supercell. All those tests but the oxygen vacancies' had VASP's energies for the supercells, and not our DFT code's. The cells weren't relaxed again in our DFT code, which would usually change the energies only slightly. A capture's relaxation and emission peak are more sensitive to that."}, "notes": ["The remaining notes are on the crystal's structure and ground state.", "The gap in r²SCAN is typically 20 to 30% too narrow, by our tests."], "structure": {"origin_choice": 2, "cell": {"a": 3.601, "c": 5.228}, "sites": [["Zr", "2a", 0.75, 0.25, 0.75], ["O", "4d", 0.25, 0.25, 0.0532]], "relaxed_in": "r²SCAN", "starting_structure": "a calculated one from the Materials Project"}, "values": {"host_band_gap_eV": 5.71, "stable_charges": [4, 3, 2, 1, 0], "further_charges_may_be_stable": true, "transition_levels": [{"charges": "+4/+3", "above_valence_band_eV": 2.25, "below_conduction_band_eV": 3.46}, {"charges": "+3/+2", "above_valence_band_eV": 2.69, "below_conduction_band_eV": 3.02}, {"charges": "+2/+1", "above_valence_band_eV": 3.08, "below_conduction_band_eV": 2.62}, {"charges": "+1/0", "above_valence_band_eV": 4.82, "below_conduction_band_eV": 0.89}], "formation_energy_with_fermi_level_at_valence_band_top_eV": {"+4": -8.46, "+3": -6.21, "+2": -3.52, "+1": -0.44, "0": 4.38}, "formation_energy_with_fermi_level_in_mid_gap_eV": 2.18, "growth_for_these_energies": {"favours_the_defect": "most", "chemical_potentials_from_elements_at_0_K_eV": {"Fe": 0.0}, "in_equilibrium_with": ["elemental Fe"]}, "unpaired_electrons": {"+4": 2, "+3": 1, "+2": null, "+1": 3, "0": 2}, "capture_of_a_carrier": {"charge_before": 3, "captures": "electron", "zero_phonon_line_eV": 3.02, "relaxation_energy_eV": 0.91, "mean_phonon_energy_meV": 67, "huang_rhys_factor": 13.6, "classical_barrier_to_nonradiative_capture_eV": 1.22, "emission_peak_if_radiative_eV": 2.11, "emission_width_at_300_K_eV": 0.63}}, "ground_state": {"method": "r²SCAN", "program": "our DFT code", "energy_above_hull_meV_per_atom": 27, "magnetic_order": "none"}, "notes_on_the_results": {"notes": ["Charges from +4 to 0 were calculated, in a supercell of 60 atoms whose images lie 9.6 Å apart. There, at one mean-value k-point, away from Γ, VASP relaxed about 28 defect structures with PBEsol, and then, with r²SCAN, the best at each charge that the defect held. A relaxation stops, often at its first step in the second functional, once it is predicted to gain under 4 meV more in the first or 8 meV in the second, and that gain is counted. One that runs out of steps may have up to 50 meV left. The size correction (after Kumagai and Oba) uses a static permittivity of 18 to 75 by axis.", "Aligned by the mean electrostatic potential, HSE06's valence-band top lies 0.73 eV below r²SCAN's, and its conduction-band bottom 0.39 eV above r²SCAN's, whose gap is 4.59 eV with the supercell's settings. Unless it is said below, a deep level stays put while those edges move, so its depth changes by that edge's shift.", "The formation energies and levels are from single points in our DFT code with r²SCAN, at the same k-point, on the structures that VASP relaxed: the perfect cell's and the defect's at charges of +4, +3, +2, +1 and 0. The elements' energies are our DFT code's too, as the chemical potentials are. The structures, the spins, the orbitals that decide which states count, the changes in the larger supercell and the relaxation that follows a capture are VASP's. So are r²SCAN's own gap and band edges above.", "With r²SCAN, VASP also relaxed the states that are stable or nearly so in a larger supercell, of 144 atoms whose images lie 12.7 Å apart, and corrected them likewise. That changed their energies by −0.49 eV at +4, −0.20 eV at +3, −0.12 eV at +2, 0.00 eV at +1 and +0.01 eV at 0. The results include those changes, while the structures, the relaxation that follows a capture and any other state's energy are the first cell's. Counting from the valence-band top, the first cell alone gave (+4/+3) at 1.96 eV; (+3/+2) at 2.60 eV; (+2/+1) at 2.97 eV; (+1/0) at 4.81 eV. A still larger cell might move (+4/+3), (+2/+1) and the formation energy by up to as much again, either way.", "At a charge of +2, it has 6 O at 1.95 to 2.00 Å. At a charge of +1, with three unpaired electrons and 86% of the atoms' spin on one Fe, it has 8 O at 2.09 to 2.38 Å. At a charge of +3, with one unpaired electron and 87% of the atoms' spin on one Fe, it has 6 O at 1.87 to 1.97 Å. At a charge of +4, with two unpaired electrons and 83% of the atoms' spin on one Fe, it has 6 O at 1.79 to 1.95 Å. At a charge of 0, with two unpaired electrons and 77% of the atoms' spin on one Fe, it has 6 O at 2.06 to 2.23 Å and 1 Zr at 2.45 Å.", "At a charge of +3 the defect can capture an electron from the conduction-band bottom, which frees 3.02 eV. The atoms then move, by 1.5 amu^½ Å in mass-weighted distance, and give 0.91 eV to phonons, so the emission peaks at 2.11 eV. Of that relaxation, 0.39 eV is the correction for the cell's size, mostly for the ions' polarisation beyond it. The motion and its forces are only those within the cell. By the forces that set off that motion, the phonons' mean energy is 67 meV, and so the Huang–Rhys factor is 14. That makes the band 0.58 eV wide at half its height in the cold, and 0.63 eV at 300 K. The two states' parabolas cross 1.2 eV up, which is the classical barrier to capture without light. Any error in HSE06's gap passes into these energies. Stiff modes rule the phonons' mean energy, so the Huang–Rhys factor is a lower bound. This isn't the light of a transition within Fe's own d or f shells, which wasn't calculated. In our tests in GaN, this method's emission peaks were 0.15 to 0.9 eV too low.", "Where Fe has a partly filled d or f shell, its levels are less sure, since r²SCAN misplaces such a shell. The spin isn't settled, since in the first supercell, with four unpaired electrons the charge of +2 lies only about 0.10 eV higher than with none. No run was made at a negative charge, since the search stops where PBEsol shows no level of the defect's own for more electrons, so such a state isn't ruled out.", "With the Fermi level less than 2.12 eV above the valence-band top its energy is below zero, so it would form until it had pushed the Fermi level back.", "No charge more positive than +4 was calculated, though it may reach one, so a level may be missing, and the formation energy too high. Only its likeliest places were calculated, so a lower one may have been missed. Only the nearest neighbours are listed, so longer bonds may be left out. HSE06 often makes so wide a gap too narrow, by a few tenths of an eV or, in the widest, by over 2 eV, so levels may lie further from one edge or both than is given, and one just inside the true gap may be missed. The edges' error also passes into the formation energies of charged states, and of those with a shallow or localised carrier.", "The highest spin of this Fe was run too, and in r²SCAN it lies higher than the state that is given, by 0.46 eV at +4, 0.28 eV at +3 and 0.10 eV at +2, in the first supercell. Another functional may put it lower.", "The remaining notes are on the crystal's structure and ground state.", "The crystal lies 27 meV per atom above another structure of this formula, a measured one (COD 2300296) in space group P2_1/c."]}, "run_times": {"this_property": ["Our DFT code, r²SCAN single point, 7 runs: from 6 s (6 atoms, 150 k-points) to 41 s (61 atoms, 1 k-point, spin-polarised) on 4 vCPUs (Intel Xeon), summing to 3.3 min.", "Our DFT code, HSE06 single point with band energies (6 atoms, 72 k-points, bands at 4 k-points): 11 s on 16 vCPUs (AMD EPYC).", "Our DFT code, r²SCAN single point with band energies (6 atoms, 256 k-points, bands at 4 k-points): 9 s on 4 vCPUs (Intel Xeon).", "Our DFT code, r²SCAN DFPT Γ-point phonons, permittivity and Born charges with their ground state (6 atoms, 150 k-points, further k-points of its own for the field's response): 19 s on 4 vCPUs (AMD EPYC).", "pydefect, finite-size charge corrections, 39 runs: 2 to 5 s each on 4 vCPUs, summing to 1.7 min.", "Its runs, timed or not, include those on the perfect crystal, and any on an element, but not those behind its hull of competing phases."]}}